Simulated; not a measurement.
{"formula": "Sr2YFe2AlO7", "space_group": "Ima2", "property": "a calculation that gave no result", "of": {"calculation": "a search for hops corrected by DFT", "settings": {"ion": "O", "by": "vacancy", "directions": 1}}, "method": {"name": "a search for hops corrected by DFT, for the crystal as relaxed in r²SCAN+U (U = 2.5 eV on Fe)", "program": "UPET 0.3.1, and the DFT code"}, "notes": ["The remaining notes are on the crystal's structure and ground state.", "In our tests on oxides, the gap in r²SCAN with a U missed measured ones by 0.5 eV on average, and was about as often too wide as too narrow.", "r²SCAN+U can choose the wrong magnetic order, or give one to a crystal that really has none."], "caution": "Some of these results are doubtful; see the notes after them.", "structure": {"cell": {"a": 21.856, "b": 5.763, "c": 5.529}, "sites": [["Sr", "8c", 0.1558, 0.0207, 0], ["Y", "4a", 0, 0, 0.0243], ["Fe", "8c", 0.0812, 0.5049, 1.0072], ["Al", "4b", 0.25, 0.5719, 0.0086], ["O", "4b", 0.25, 0.6803, 0.3119], ["O", "8c", 0.063, 0.2017, 0.7775], ["O", "8c", 0.0724, 0.7037, 0.7208], ["O", "8c", 0.1806, 0.0693, 0.4604]], "relaxed_in": "r²SCAN+U (U = 2.5 eV on Fe)", "starting_structure": "a calculated one from the Materials Project"}, "ground_state": {"method": "r²SCAN+U", "program": "dft", "energy_above_hull_meV_per_atom": 62, "magnetic_order": "antiferromagnetic"}, "notes_on_the_results": {"notes": ["Those differ slightly, which adds to the error of any difference between the runs, and can by itself fail a check.", "No barrier is given for O by vacancies, since what the learned potential takes for a saddle is, in DFT, lower than the place that it leads from, so the true saddle wasn't found. The search ran in the learned potential PET-OMat, in a supercell of 104 atoms that repeats every 8.0 Å, with the crystal's lattice held. The vacancy is made by removing O²⁻, against a uniform background charge. As the potential relaxes it in this supercell, without DFT, the vacancy is lowest at O3. It is 0.07 eV higher at O2, 0.74 eV higher at O4 and 1.38 eV higher at O1. In r²SCAN+U, O2 is the lowest, and O3 is 0.05 eV higher and O4 is 1.11 eV higher. Energies are counted from the vacancy's lowest form, and the potential's values, in the same supercell, are in brackets. Those values and all of the potential's other figures below come from structures that the potential relaxed and DFT didn't. The potential's figures are counted from its own lowest form, which it puts 0.07 eV below the one that is lowest in r²SCAN+U. The vacancy's hops calculated in r²SCAN+U are one from O2 to O3, of 3.03 Å, with its saddle at −0.28 eV (0.35); one from O3 to O3, of 2.82 Å in the bc plane, at 0.25 eV (0.83); one from O2 to O3, of 2.89 Å, at 0.30 eV (1.09); one from O2 to O2, of 2.82 Å in the bc plane, at 0.33 eV (1.06); one from O2 to O2, of 3.60 Å in the ab plane, at 0.39 eV (0.95); one from O2 to O3, of 2.92 Å, at 0.58 eV (1.35); one from O2 to O3, of 3.84 Å, at 1.16 eV (1.42). The potential's own energies, on structures that it relaxed and DFT didn't, give 0.83 eV in this supercell. Taken as they stand, DFT's give a path along c at 0.53 eV above the saddle that has sunk lowest. That figure fails a check, so it may be far off, and doesn't count as a value. The potential's own figures are also in doubt, since the vacancy's forms shift against each other by 0.27 eV between supercells of 104 and 312 atoms. Within one search, any second potential only recalculates the energies, with no atom moved, and its figures aren't given here.", "The remaining notes are on the crystal's structure and ground state.", "The lowest calculated mixture of competing phases rests on the fitted energy of Fe, with which that metal's compounds are usually off by 0.1 eV for each of its atoms, and seldom by over 0.3. Alloys and other metal-rich compounds of Fe are left out in r²SCAN+U, and one of them might lower the mixture."]}, "run_times": {"this_calculation": ["The learned potential PET-OMat, relaxations and nudged elastic bands for a vacancy's hops, then single points of the smaller cell in MACE-MPA-0 (103 atoms, at least 17 paths, minima and saddles relaxed again with 311 atoms): 85 min on 16 vCPUs (AMD EPYC).", "The learned potential PET-OMat, finite-difference Hessian to precondition DFT's steps, 10 runs (103 atoms): 69 s to 1.7 min each on 4 vCPUs (AMD EPYC), summing to 13 min.", "r²SCAN+U single point, 12 runs (103 atoms, 1 k-point, spin-polarised, charged cell): 30 s to 4.7 min each on 16 vCPUs, summing to 23 min.", "r²SCAN+U single point, 63 runs (103 atoms, 1 k-point, spin-polarised, charged cell): 2.4 to 21 min each on 16 vCPUs, summing to 9.6 h.", "r²SCAN+U single point, with its SCF unconverged, 2 runs (103 atoms, 1 k-point, spin-polarised, charged cell): 4.8 to 5.5 min each on 16 vCPUs (AMD EPYC).", "Together these used 185 vCPU-hours."]}}